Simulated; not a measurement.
{"formula": "Al2Sn(BO3)2F2", "space_group": "I4_1/amd", "property": "infrared spectrum", "method": {"name": "r²SCAN, from the harmonic vibrations at Γ and the Born charges", "program": "dft", "known_error": "In our tests of r²SCAN on 200 measured infrared and Raman lines of 41 crystals, half of the frequencies were within 1.6% and nine in ten within 7%, soft ones worst, but no intensity was compared with a measurement."}, "notes": ["By symmetry, the optical modes are 10A1g + 11B1g + 8B2g + 20Eg, seen in Raman spectra alone; 11A2u + 19Eu, seen in infrared spectra alone; and 7A1u + 9A2g + 8B1u + 11B2u, seen in neither.", "Only a few kinds of bond are examined in naming a mode's motion, so it may also stretch others.", "The lines are at their harmonic, transverse frequencies. Stability away from Γ wasn't calculated. Intensities are areas, averaged over directions and for a mole of the formula as it's written. A relative one has the largest as 100, and is null where symmetry forbids the line. Brackets give the direction of the field that is absorbed. Only the main shares of the kinetic energy are given.", "The values leave out spin–orbit coupling.", "The remaining notes are on the crystal's structure and ground state.", "The gap in r²SCAN is typically 20 to 30% too narrow, by our tests."], "caution": "Some of these results are doubtful; see the notes after them.", "structure": {"origin_choice": 2, "cell": {"a": 11.868, "c": 10.301}, "sites": [["Al", "16f", 0.1229, 0, 0], ["Sn", "8e", 0, 0.25, 0.1565], ["B", "16h", 0, 0.0851, 0.7761], ["O", "16h", 0, 0.0138, 0.8801], ["O", "32i", 0.0957, 0.1276, 0.72], ["F", "16g", 0.2294, 0.4794, 0.875]], "relaxed_in": "r²SCAN", "starting_structure": "a measured one from the Crystallography Open Database"}, "values": {"infrared_active_lines": 30, "strongest_line_cm-1": 1308, "its_intensity_km_per_mol": 1653, "total_intensity_km_per_mol": 8819, "highest_polar_longitudinal_frequency_cm-1": 1428, "lines": [{"frequency_cm-1": 68, "symmetry": "Eu (⊥ c)", "relative_intensity": 1, "raman_active": false, "kinetic_energy": "Sn 80%"}, {"frequency_cm-1": 84, "symmetry": "Eg", "relative_intensity": null, "raman_active": true, "kinetic_energy": "Sn 97%"}, {"frequency_cm-1": 93, "symmetry": "B1u", "relative_intensity": null, "raman_active": false, "kinetic_energy": "O 56%, Al 24%, F 20%"}, {"frequency_cm-1": 106, "symmetry": "Eg", "relative_intensity": null, "raman_active": true, "kinetic_energy": "Sn 89%"}, {"frequency_cm-1": 111, "symmetry": "A2g", "relative_intensity": null, "raman_active": false, "kinetic_energy": "F 64%, O 26%"}, {"frequency_cm-1": 112, "symmetry": "A1g", "relative_intensity": null, "raman_active": true, "kinetic_energy": "Sn 68%, O 25%"}, {"frequency_cm-1": 127, "symmetry": "Eu (⊥ c)", "relative_intensity": 7, "raman_active": false, "kinetic_energy": "Sn 50%, O 24%"}, {"frequency_cm-1": 134, "symmetry": "B2u", "relative_intensity": null, "raman_active": false, "kinetic_energy": "Sn 76%, O 18%"}, {"frequency_cm-1": 142, "symmetry": "B1g", "relative_intensity": null, "raman_active": true, "kinetic_energy": "Sn 81%"}, {"frequency_cm-1": 159, "symmetry": "Eu (⊥ c)", "relative_intensity": 0, "raman_active": false, "kinetic_energy": "O 57%, Sn 18%, Al 16%"}, {"frequency_cm-1": 163, "symmetry": "A2u (∥ c)", "relative_intensity": 0, "raman_active": false, "kinetic_energy": "O 53%, F 26%", "motion": "shifts BO₃ groups"}, {"frequency_cm-1": 175, "symmetry": "A2g", "relative_intensity": null, "raman_active": false, "kinetic_energy": "O 64%, Al 22%", "motion": "turns BO₃ groups"}, {"frequency_cm-1": 177, "symmetry": "B2g", "relative_intensity": null, "raman_active": true, "kinetic_energy": "O 56%, F 24%"}, {"frequency_cm-1": 182, "symmetry": "A2u (∥ c)", "relative_intensity": 1, "raman_active": false, "kinetic_energy": "F 46%, Sn 41%"}, {"frequency_cm-1": 186, "symmetry": "Eg", "relative_intensity": null, "raman_active": true, "kinetic_energy": "O 69%, F 15%"}, {"frequency_cm-1": 199, "symmetry": "B1g", "relative_intensity": null, "raman_active": true, "kinetic_energy": "O 55%", "motion": "shifts BO₃ groups"}, {"frequency_cm-1": 205, "symmetry": "Eu (⊥ c)", "relative_intensity": 0, "raman_active": false, "kinetic_energy": "O 52%, F 30%"}, {"frequency_cm-1": 206, "symmetry": "A1u", "relative_intensity": null, "raman_active": false, "kinetic_energy": "O 60%, Al 22%, F 17%"}, {"frequency_cm-1": 216, "symmetry": "Eg", "relative_intensity": null, "raman_active": true, "kinetic_energy": "O 81%"}, {"frequency_cm-1": 225, "symmetry": "Eu (⊥ c)", "relative_intensity": 0, "raman_active": false, "kinetic_energy": "F 45%, O 39%"}, {"frequency_cm-1": 225, "symmetry": "Eg", "relative_intensity": null, "raman_active": true, "kinetic_energy": "F 73%, O 16%"}, {"frequency_cm-1": 233, "symmetry": "B2g", "relative_intensity": null, "raman_active": true, "kinetic_energy": "O 67%, Al 19%", "motion": "turns BO₃ groups"}, {"frequency_cm-1": 237, "symmetry": "B2u", "relative_intensity": null, "raman_active": false, "kinetic_energy": "O 70%", "motion": "turns BO₃ groups"}, {"frequency_cm-1": 245, "symmetry": "A1u", "relative_intensity": null, "raman_active": false, "kinetic_energy": "F 47%, O 44%"}, {"frequency_cm-1": 250, "symmetry": "A1g", "relative_intensity": null, "raman_active": true, "kinetic_energy": "O 68%, Sn 20%"}, {"frequency_cm-1": 252, "symmetry": "B1u", "relative_intensity": null, "raman_active": false, "kinetic_energy": "O 57%, F 30%"}, {"frequency_cm-1": 265, "symmetry": "Eg", "relative_intensity": null, "raman_active": true, "kinetic_energy": "F 67%, O 18%"}, {"frequency_cm-1": 265, "symmetry": "B1g", "relative_intensity": null, "raman_active": true, "kinetic_energy": "F 81%"}, {"frequency_cm-1": 270, "symmetry": "A2u (∥ c)", "relative_intensity": 0, "raman_active": false, "kinetic_energy": "O 33%, Al 27%, F 22%"}, {"frequency_cm-1": 273, "symmetry": "A2g", "relative_intensity": null, "raman_active": false, "kinetic_energy": "Al 46%, O 30%, F 18%"}, {"frequency_cm-1": 276, "symmetry": "B1u", "relative_intensity": null, "raman_active": false, "kinetic_energy": "F 57%, O 23%, Al 16%"}, {"frequency_cm-1": 279, "symmetry": "A1g", "relative_intensity": null, "raman_active": true, "kinetic_energy": "F 49%, O 26%"}, {"frequency_cm-1": 282, "symmetry": "B2u", "relative_intensity": null, "raman_active": false, "kinetic_energy": "F 53%, O 29%"}, {"frequency_cm-1": 303, "symmetry": "B2g", "relative_intensity": null, "raman_active": true, "kinetic_energy": "O 44%, Al 23%, F 22%"}, {"frequency_cm-1": 313, "symmetry": "Eu (⊥ c)", "relative_intensity": 1, "raman_active": false, "kinetic_energy": "F 51%, O 22%, Al 20%"}, {"frequency_cm-1": 321, "symmetry": "Eu (⊥ c)", "relative_intensity": 1, "raman_active": false, "kinetic_energy": "O 57%, F 23%"}, {"frequency_cm-1": 322, "symmetry": "B2u", "relative_intensity": null, "raman_active": false, "kinetic_energy": "O 62%, B 17%, F 16%", "motion": "shifts BO₃ groups"}, {"frequency_cm-1": 325, "symmetry": "A1g", "relative_intensity": null, "raman_active": true, "kinetic_energy": "O 63%, F 19%", "motion": "shifts BO₃ groups"}, {"frequency_cm-1": 330, "symmetry": "Eg", "relative_intensity": null, "raman_active": true, "kinetic_energy": "O 39%, Al 37%, F 20%"}, {"frequency_cm-1": 333, "symmetry": "A2g", "relative_intensity": null, "raman_active": false, "kinetic_energy": "Al 36%, F 33%, O 24%"}, {"frequency_cm-1": 338, "symmetry": "Eg", "relative_intensity": null, "raman_active": true, "kinetic_energy": "O 51%, F 23%, Al 18%"}, {"frequency_cm-1": 361, "symmetry": "B1u", "relative_intensity": null, "raman_active": false, "kinetic_energy": "O 60%, Al 16%", "motion": "shifts BO₃ groups"}, {"frequency_cm-1": 364, "symmetry": "A2u (∥ c)", "relative_intensity": 3, "raman_active": false, "kinetic_energy": "O 83%", "motion": "turns BO₃ groups"}, {"frequency_cm-1": 370, "symmetry": "Eu (⊥ c)", "relative_intensity": 26, "raman_active": false, "kinetic_energy": "O 70%", "motion": "shifts BO₃ groups"}, {"frequency_cm-1": 378, "symmetry": "Eg", "relative_intensity": null, "raman_active": true, "kinetic_energy": "O 79%"}, {"frequency_cm-1": 384, "symmetry": "B1g", "relative_intensity": null, "raman_active": true, "kinetic_energy": "O 76%", "motion": "turns BO₃ groups"}, {"frequency_cm-1": 396, "symmetry": "B2g", "relative_intensity": null, "raman_active": true, "kinetic_energy": "O 64%, F 25%", "motion": "turns BO₃ groups"}, {"frequency_cm-1": 398, "symmetry": "B1g", "relative_intensity": null, "raman_active": true, "kinetic_energy": "O 46%, Al 33%"}, {"frequency_cm-1": 399, "symmetry": "Eu (⊥ c)", "relative_intensity": 13, "raman_active": false, "kinetic_energy": "O 70%, Al 18%"}, {"frequency_cm-1": 406, "symmetry": "A1u", "relative_intensity": null, "raman_active": false, "kinetic_energy": "O 97%", "motion": "turns BO₃ groups"}, {"frequency_cm-1": 407, "symmetry": "Eg", "relative_intensity": null, "raman_active": true, "kinetic_energy": "O 77%"}, {"frequency_cm-1": 411, "symmetry": "B2u", "relative_intensity": null, "raman_active": false, "kinetic_energy": "O 65%, B 17%", "motion": "shifts BO₃ groups"}, {"frequency_cm-1": 413, "symmetry": "A2u (∥ c)", "relative_intensity": 23, "raman_active": false, "kinetic_energy": "O 45%, Al 30%, F 17%"}, {"frequency_cm-1": 419, "symmetry": "A2g", "relative_intensity": null, "raman_active": false, "kinetic_energy": "O 82%", "motion": "turns BO₃ groups"}, {"frequency_cm-1": 439, "symmetry": "B1g", "relative_intensity": null, "raman_active": true, "kinetic_energy": "O 55%, Al 22%", "motion": "shifts BO₃ groups"}, {"frequency_cm-1": 439, "symmetry": "A1g", "relative_intensity": null, "raman_active": true, "kinetic_energy": "O 69%, B 16%", "motion": "shifts BO₃ groups"}, {"frequency_cm-1": 440, "symmetry": "Eu (⊥ c)", "relative_intensity": 5, "raman_active": false, "kinetic_energy": "O 66%, Al 24%"}, {"frequency_cm-1": 441, "symmetry": "Eg", "relative_intensity": null, "raman_active": true, "kinetic_energy": "Al 48%, O 41%"}, {"frequency_cm-1": 455, "symmetry": "B1u", "relative_intensity": null, "raman_active": false, "kinetic_energy": "O 74%, Al 24%", "motion": "turns BO₃ groups"}, {"frequency_cm-1": 457, "symmetry": "A1u", "relative_intensity": null, "raman_active": false, "kinetic_energy": "O 62%, B 21%", "motion": "shifts BO₃ groups"}, {"frequency_cm-1": 463, "symmetry": "Eg", "relative_intensity": null, "raman_active": true, "kinetic_energy": "O 50%, Al 32%"}, {"frequency_cm-1": 486, "symmetry": "B2u", "relative_intensity": null, "raman_active": false, "kinetic_energy": "Al 64%, F 18%, O 15%"}, {"frequency_cm-1": 490, "symmetry": "B2g", "relative_intensity": null, "raman_active": true, "kinetic_energy": "Al 80%"}, {"frequency_cm-1": 502, "symmetry": "A2u (∥ c)", "relative_intensity": 2, "raman_active": false, "kinetic_energy": "Al 42%, F 36%"}, {"frequency_cm-1": 506, "symmetry": "Eu (⊥ c)", "relative_intensity": 7, "raman_active": false, "kinetic_energy": "Al 48%, F 34%, O 17%", "motion": "stretches Al–F"}, {"frequency_cm-1": 516, "symmetry": "A1u", "relative_intensity": null, "raman_active": false, "kinetic_energy": "Al 48%, O 22%, F 22%"}, {"frequency_cm-1": 528, "symmetry": "A2g", "relative_intensity": null, "raman_active": false, "kinetic_energy": "O 42%, Al 36%, F 21%", "motion": "stretches Al–O"}, {"frequency_cm-1": 536, "symmetry": "B2u", "relative_intensity": null, "raman_active": false, "kinetic_energy": "Al 86%"}, {"frequency_cm-1": 543, "symmetry": "A2g", "relative_intensity": null, "raman_active": false, "kinetic_energy": "F 43%, Al 33%, O 18%", "motion": "stretches Al–F and Al–O"}, {"frequency_cm-1": 543, "symmetry": "A2u (∥ c)", "relative_intensity": 43, "raman_active": false, "kinetic_energy": "Al 50%, F 35%", "motion": "stretches Al–F"}, {"frequency_cm-1": 548, "symmetry": "Eu (⊥ c)", "relative_intensity": 93, "raman_active": false, "kinetic_energy": "Al 56%, O 39%", "motion": "stretches Al–O"}, {"frequency_cm-1": 551, "symmetry": "B2g", "relative_intensity": null, "raman_active": true, "kinetic_energy": "Al 48%, O 44%", "motion": "stretches Al–O"}, {"frequency_cm-1": 554, "symmetry": "Eg", "relative_intensity": null, "raman_active": true, "kinetic_energy": "Al 74%, F 17%"}, {"frequency_cm-1": 564, "symmetry": "Eu (⊥ c)", "relative_intensity": 19, "raman_active": false, "kinetic_energy": "F 63%, Al 23%", "motion": "stretches Al–F"}, {"frequency_cm-1": 579, "symmetry": "A1g", "relative_intensity": null, "raman_active": true, "kinetic_energy": "Al 81%", "motion": "stretches Al–F and Al–O"}, {"frequency_cm-1": 593, "symmetry": "Eg", "relative_intensity": null, "raman_active": true, "kinetic_energy": "F 61%, Al 23%", "motion": "stretches Al–F"}, {"frequency_cm-1": 600, "symmetry": "B1u", "relative_intensity": null, "raman_active": false, "kinetic_energy": "F 77%", "motion": "stretches Al–F"}, {"frequency_cm-1": 606, "symmetry": "B1g", "relative_intensity": null, "raman_active": true, "kinetic_energy": "F 73%, Al 24%", "motion": "stretches Al–F"}, {"frequency_cm-1": 645, "symmetry": "A2g", "relative_intensity": null, "raman_active": false, "kinetic_energy": "O 84%", "motion": "bends BO₃ groups"}, {"frequency_cm-1": 655, "symmetry": "Eg", "relative_intensity": null, "raman_active": true, "kinetic_energy": "O 82%", "motion": "bends BO₃ groups"}, {"frequency_cm-1": 672, "symmetry": "B1u", "relative_intensity": null, "raman_active": false, "kinetic_energy": "O 88%", "motion": "bends BO₃ groups"}, {"frequency_cm-1": 673, "symmetry": "Eu (⊥ c)", "relative_intensity": 1, "raman_active": false, "kinetic_energy": "O 80%", "motion": "bends BO₃ groups"}, {"frequency_cm-1": 683, "symmetry": "B1g", "relative_intensity": null, "raman_active": true, "kinetic_energy": "B 77%, O 23%", "motion": "bends BO₃ groups"}, {"frequency_cm-1": 683, "symmetry": "A1u", "relative_intensity": null, "raman_active": false, "kinetic_energy": "O 84%, Al 16%", "motion": "bends BO₃ groups"}, {"frequency_cm-1": 684, "symmetry": "B2g", "relative_intensity": null, "raman_active": true, "kinetic_energy": "O 86%", "motion": "bends BO₃ groups"}, {"frequency_cm-1": 692, "symmetry": "A2u (∥ c)", "relative_intensity": 6, "raman_active": false, "kinetic_energy": "B 72%, O 25%", "motion": "bends BO₃ groups"}, {"frequency_cm-1": 696, "symmetry": "Eu (⊥ c)", "relative_intensity": 13, "raman_active": false, "kinetic_energy": "B 69%, O 29%", "motion": "bends BO₃ groups"}, {"frequency_cm-1": 697, "symmetry": "Eg", "relative_intensity": null, "raman_active": true, "kinetic_energy": "B 71%, O 29%", "motion": "bends BO₃ groups"}, {"frequency_cm-1": 723, "symmetry": "A1g", "relative_intensity": null, "raman_active": true, "kinetic_energy": "B 73%, O 26%", "motion": "bends BO₃ groups"}, {"frequency_cm-1": 726, "symmetry": "B2u", "relative_intensity": null, "raman_active": false, "kinetic_energy": "B 71%, O 27%", "motion": "bends BO₃ groups"}, {"frequency_cm-1": 743, "symmetry": "A2u (∥ c)", "relative_intensity": 0, "raman_active": false, "kinetic_energy": "O 85%", "motion": "bends BO₃ groups"}, {"frequency_cm-1": 751, "symmetry": "Eg", "relative_intensity": null, "raman_active": true, "kinetic_energy": "O 82%", "motion": "bends BO₃ groups"}, {"frequency_cm-1": 754, "symmetry": "A1g", "relative_intensity": null, "raman_active": true, "kinetic_energy": "O 90%", "motion": "bends BO₃ groups"}, {"frequency_cm-1": 759, "symmetry": "B1g", "relative_intensity": null, "raman_active": true, "kinetic_energy": "O 85%", "motion": "bends BO₃ groups"}, {"frequency_cm-1": 760, "symmetry": "Eu (⊥ c)", "relative_intensity": 2, "raman_active": false, "kinetic_energy": "O 74%, Al 15%", "motion": "bends BO₃ groups"}, {"frequency_cm-1": 767, "symmetry": "B2u", "relative_intensity": null, "raman_active": false, "kinetic_energy": "O 84%", "motion": "bends BO₃ groups"}, {"frequency_cm-1": 1013, "symmetry": "Eu (⊥ c)", "relative_intensity": 4, "raman_active": false, "kinetic_energy": "O 98%", "motion": "stretches B–O symmetrically"}, {"frequency_cm-1": 1014, "symmetry": "B1g", "relative_intensity": null, "raman_active": true, "kinetic_energy": "O 99%", "motion": "stretches B–O symmetrically"}, {"frequency_cm-1": 1032, "symmetry": "B2u", "relative_intensity": null, "raman_active": false, "kinetic_energy": "O 94%", "motion": "stretches B–O symmetrically"}, {"frequency_cm-1": 1036, "symmetry": "Eg", "relative_intensity": null, "raman_active": true, "kinetic_energy": "O 97%", "motion": "stretches B–O symmetrically"}, {"frequency_cm-1": 1038, "symmetry": "A2u (∥ c)", "relative_intensity": 4, "raman_active": false, "kinetic_energy": "O 96%", "motion": "stretches B–O symmetrically"}, {"frequency_cm-1": 1047, "symmetry": "A1g", "relative_intensity": null, "raman_active": true, "kinetic_energy": "O 100%", "motion": "stretches B–O symmetrically"}, {"frequency_cm-1": 1283, "symmetry": "A2g", "relative_intensity": null, "raman_active": false, "kinetic_energy": "B 70%, O 30%", "motion": "stretches B–O antisymmetrically"}, {"frequency_cm-1": 1288, "symmetry": "B1u", "relative_intensity": null, "raman_active": false, "kinetic_energy": "B 69%, O 31%", "motion": "stretches B–O antisymmetrically"}, {"frequency_cm-1": 1300, "symmetry": "B2g", "relative_intensity": null, "raman_active": true, "kinetic_energy": "B 71%, O 29%", "motion": "stretches B–O antisymmetrically"}, {"frequency_cm-1": 1305, "symmetry": "Eg", "relative_intensity": null, "raman_active": true, "kinetic_energy": "B 71%, O 28%", "motion": "stretches B–O antisymmetrically"}, {"frequency_cm-1": 1308, "symmetry": "Eu (⊥ c)", "relative_intensity": 100, "raman_active": false, "kinetic_energy": "B 70%, O 30%", "motion": "stretches B–O antisymmetrically"}, {"frequency_cm-1": 1329, "symmetry": "A1u", "relative_intensity": null, "raman_active": false, "kinetic_energy": "B 69%, O 31%", "motion": "stretches B–O antisymmetrically"}, {"frequency_cm-1": 1354, "symmetry": "Eu (⊥ c)", "relative_intensity": 65, "raman_active": false, "kinetic_energy": "B 75%, O 25%", "motion": "stretches B–O antisymmetrically"}, {"frequency_cm-1": 1360, "symmetry": "A1g", "relative_intensity": null, "raman_active": true, "kinetic_energy": "B 74%, O 25%", "motion": "stretches B–O antisymmetrically"}, {"frequency_cm-1": 1361, "symmetry": "A2u (∥ c)", "relative_intensity": 91, "raman_active": false, "kinetic_energy": "B 77%, O 22%", "motion": "stretches B–O antisymmetrically"}, {"frequency_cm-1": 1389, "symmetry": "B2u", "relative_intensity": null, "raman_active": false, "kinetic_energy": "B 74%, O 26%", "motion": "stretches B–O antisymmetrically"}, {"frequency_cm-1": 1429, "symmetry": "Eg", "relative_intensity": null, "raman_active": true, "kinetic_energy": "B 69%, O 31%", "motion": "stretches B–O antisymmetrically"}, {"frequency_cm-1": 1483, "symmetry": "B1g", "relative_intensity": null, "raman_active": true, "kinetic_energy": "B 70%, O 29%", "motion": "stretches B–O antisymmetrically"}]}, "ground_state": {"method": "r²SCAN", "program": "dft", "energy_above_hull_meV_per_atom": 0, "magnetic_order": "none"}, "notes_on_the_results": {"notes": ["The second strongest line, at 548 cm⁻¹, is 93% as strong as the strongest, so a small error could make them change places.", "The Born charges, as means over directions and each element's atoms, are 3.04 for Al, 2.32 for Sn, 1.92 for B, −1.66 for O and −1.13 for F. A line's dipole needn't follow from the mean Born charges, since their principal values run from 2.60 to 3.87 for Al, from 0.64 to 3.15 for B, from −2.81 to −0.70 for O and from −1.68 to −0.69 for F."]}, "run_times": {"this_property": ["r²SCAN DFPT Γ-point phonons, permittivity and Born charges with their ground state (52 atoms, 3×3×3 k-mesh, further k-points of its own for the field's response): 2.6 min on 16 vCPUs (AMD EPYC)."]}}